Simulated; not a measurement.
{"formula": "Pd2Tl", "space_group": "Pnma", "property": "plasma frequency and Fermi velocity", "method": {"name": "r²SCAN", "program": "The DFT code and BoltzTraP2 26.3.1", "known_error": "In our tests on 28 metals, its plasma frequencies missed the measured ones by 13% in the median and were mostly too high, most of all in the magnets Fe and FeSn, at 1.7 and 2.6 times the measured."}, "notes": ["BoltzTraP2 interpolated the bands from 1122 irreducible k-points. The sums over the Fermi surface are at 300 K, without spin–orbit coupling. The plasma frequency is Drude's, unscreened. All electrons are taken to have one mean free path λ, which isn't calculated. Correlations that make electrons heavier are left out."], "values": {"plasma_frequency_eV": 4.74, "rms_fermi_velocity_1e5_m_per_s": 6.01, "resistivity_times_mean_free_path_1e-16_ohm_m2": 14.8, "lowest_plasma_frequency_eV": 2.94, "highest_plasma_frequency_eV": 6.08, "resistivity_times_mean_free_path_along_best_axis_1e-16_ohm_m2": 11.0, "resistivity_times_mean_free_path_along_worst_axis_1e-16_ohm_m2": 31.1}, "structure": {"cell": {"a": 5.825, "b": 4.226, "c": 8.464}, "sites": [["Pd", "4c", 0.0807, 0.25, 0.2325], ["Pd", "4c", 0.1481, 0.25, 0.5735], ["Tl", "4c", 0.1738, 0.25, 0.8994]], "relaxed_in": "r²SCAN", "starting_structure": "a calculated one from the Materials Project"}, "ground_state": {"method": "r²SCAN", "program": "dft", "energy_above_hull_meV_per_atom": 21, "magnetic_order": "none"}, "notes_on_the_results": {"notes": ["The plasma frequency is 6.08 eV along c, 4.65 along b and 2.94 along a, with a root mean square of 4.74. On their own k-mesh, these sums have 0.41 states per eV and atom at the Fermi level.", "The resistivity times λ is 11.0 × 10⁻¹⁶ Ω m² along c, 12.6 along b and 31.1 along a, with a harmonic mean of 14.8."]}, "run_times": {"this_property": ["r²SCAN single point with band energies, 8 runs (12 atoms, 210 k-points): from 12 s (bands at 80 k-points) to 44 s (bands at 561 k-points) on 16 vCPUs (AMD EPYC), summing to 3.5 min.", "BoltzTraP2, band interpolation and Boltzmann transport, 4 runs (12 atoms): from 6 s (7 bands, 184 irreducible k-points) to 11 s (6 bands, 1,122 irreducible k-points) on 4 vCPUs (Intel Xeon), summing to 32 s.", "Together these used 59 vCPU-minutes."]}}